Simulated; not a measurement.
{"formula": "La6IrIn2", "space_group": "P-62m", "property": "magnetic ground state among collinear orders", "method": {"name": "r²SCAN", "program": "dft", "known_error": "On metals with no moment on V to Ni or in an f shell in our tests, it told rightly whether a magnet has a net moment or is an antiferromagnet in 4 of 7, gave moments to 7 of 18 that have no magnetic order, and made weak magnets' moments several times too large. Its competing phases and elements may have used any of our builds. Put on one zero, their energies agreed within 0.13 meV per atom in nine of ten, but about one magnetic run in fifty ended in another state."}, "notes": ["The moments are spins alone, and a site's is that within a sphere whose radius is about 0.4 of its atom's shortest bond.", "A label such as La1 counts that element's sites, in the structure's order.", "The values with spin–orbit coupling rest on a further run, with no atom moved and the spins started along c. All the others leave it out.", "The polarisation is averaged over about 0.1 eV."], "caution": "Some of these results are doubtful; see the notes after them.", "structure": {"cell": {"a": 9.153, "c": 3.985}, "sites": [["La", "3f", 0.4011, 0, 0], ["La", "3g", 0.7651, 0, 0.5], ["Ir", "1a", 0, 0, 0], ["In", "2d", "1/3", "2/3", 0.5]], "relaxed_in": "r²SCAN", "starting_structure": "a calculated one from the Alexandria database"}, "values": {"magnetic_order": "ferrimagnetic", "kind_of_order_is_decided_in_this_method": false, "net_moment_μB_per_formula_unit": 0.81, "magnetisation_T": 0.033, "site_moments_μB": {"La1": [0.19, -0.11], "La2": [0.11, 0.0], "In": -0.06}, "spin_polarisation_at_fermi_level_percent": 23, "with_spin_orbit": {"sizes_of_spin_moments_μB": {"La": {"from": 0.01, "to": 0.19}}, "net_spin_moment_μB_per_formula_unit": 0.91}, "without_it_on_the_same_k_points": {"sizes_of_spin_moments_μB": {"La": {"from": 0.0, "to": 0.19}}, "net_spin_moment_μB_per_formula_unit": 0.82}, "list_of_orders": [{"order": "parallel spins on La1 with the smaller La1 opposed", "energy_meV_per_magnetic_atom": -7.2}, {"order": "the ground state's order (spins opposed in 2/3 of the La1–La1 pairs at 4.82 Å)", "energy_meV_per_magnetic_atom": -6.4}, {"order": "parallel spins with another filling of the orbitals", "energy_meV_per_magnetic_atom": -5.7}, {"order": "parallel spins", "energy_meV_per_magnetic_atom": 0}]}, "ground_state": {"method": "r²SCAN", "program": "dft", "energy_above_hull_meV_per_atom": 50}, "notes_on_the_results": {"notes": ["By their coarse meshes of k-points, the list's energies can be several meV off.", "The magnetic order is undecided, since the lowest states are too close to rank with confidence. One of them has opposed spins and no net moment, and the values are for another. Spins are parallel out to 3.77 Å, and opposed in all of the La1–La2 pairs at 3.88 Å and in none of the La1–La1 pairs at 3.98 Å. DFT often gives a metal weak moments that the real one lacks, so this one's may not be real.", "This is the lowest state found from seven collinear starts. The list's distances and energies, per magnetic atom, are from rougher runs with fewer k-points, on the structure relaxed from parallel spins. With the two compared states relaxed and with the full k-points, the best other state whose large spins aren't parallel (spins opposed in 2/3 of the pairs at 4.82 Å) lies 0.8 meV per magnetic atom higher. The list leaves out the state without moments, which lies at +10.8. The atoms that count as magnetic here are 2/3 of the La.", "In its magnetic order, a distortion shifts atoms by up to 0.04 Å, which is averaged out in the structure that is given."]}}